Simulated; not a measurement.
{"material": "amorphous SiO₂/largely crystalline HfO₂ with an oxide layer of 75% P and 25% Y", "family": "dipole layers between amorphous silica and largely crystalline hafnia", "design": {"dopant": "P", "codopant": "Y", "share": 25}, "added_cations_1e14_per_cm2": {"P": 5.44, "Y": 1.81}, "method": "Learned potentials made this structure. NEP89 quenched the two films, and PET-MAD relaxed them, and then, with every mass set to 25 u, melted the middle of the stack at 5000 K, held it at 3200 K for 4.5 ps, cooled it to 1400 K in 9 ps and then to 100 K, and relaxed it. r²SCAN at 500 eV (PAW, Γ point, dipole correction) then relaxed it for up to 12 steps, towards 0.12 eV/Å. Atoms tagged 0 stayed where the potentials put them, and those tagged 2 moved as one body. The undoped stacks' and crystalline oxides' values were calculated beforehand in the DFT code, with the same PAW files. A threshold shift is the vacuum step of a blank, which is the same stack with a layer of HfO₂, less this stack's. Each film's order is measured by the strongest Bragg peak of its outermost 12 cations, which is 1 in a perfect crystal. With only that many atoms, even a glass has a sizeable peak by chance. They are mostly atoms that are held during the melt, so either film can be less ordered nearer the layer. A cell counts only if a chain of bonds to oxygen joins the silica to the hafnia. By our own rule, a bond is within 1.25 times the sum of two covalent radii, or 3.1 Å for Ag, Cd, Hg, Tl, Pb, Bi and Po. This test wasn't applied to the blank's cells, or to those of the check against measurements. In trials with P alone, no chain of bonds joined the silica to the hafnia in 3 of 16 cells. The shift of such a cell is that of two separate faces with the oxide between them, and not of a bonded gate stack.", "check_against_measurements": "This method missed its check: for six elements, differences between mean shifts were 0.32 V off, where 0.25 was allowed and predicting no change gives 0.44. That supports a large change's direction, and not its size. The other quantities are unchecked. No measured shift was compared for P. Measured with Y alone, in other stacks: −0.14 V for 0.1 nm of its oxide, and −0.22 V for 0.7 nm (Zheng et al., IEEE Transactions on Electron Devices, 2022).", "limits": "There is no silicon channel, gate metal or fixed charge, and the layer was put at the interface by hand. The potentials have no explicit long-range electrostatics. PET-MAD's energies favour large dipoles more than r²SCAN's do, so it probably exaggerates differences between layers. The slab's free faces can set its gap. The melt's height is fixed by an assumed volume for each oxide, which the added thickness mostly repeats.", "zero_of_the_shifts": "The blank only adds HfO₂ to HfO₂, which should shift nothing, yet its vacuum step lies 0.26 ± 0.05 V from that of the stack with no layer, for an unknown cause. So the zero of these shifts is unsure by about that much, and those from the blank were mostly more negative than the measured ones.", "threshold_shift_of_all_cells_V": {"mean": -0.42, "standard_error": 0.111, "cells": 114, "mean_from_the_stack_with_no_layer": -0.139}, "r2SCAN": {"vacuum_step_hafnia_less_silica_eV": -2.985, "slab_gap_eV": 1.184, "highest_filled_state_shares": {"O": 0.94, "Si": 0.06, "Hf": 0.0, "P": 0.0, "Y": 0.0}, "lowest_empty_state_shares": {"O": 0.38, "Si": 0.0, "Hf": 0.62, "P": 0.0, "Y": 0.0}, "threshold_shift_V": 1.194, "largest_force_left_eV_per_angstrom": 0.093, "dopants": {"P": {"effective_coordination_number": 3.88, "oxygen_bond_angstrom": 1.535, "share_of_its_oxygens_on_Si": 0.05, "share_of_its_oxygens_on_Hf": 0.64}, "Y": {"effective_coordination_number": 5.03, "oxygen_bond_angstrom": 2.251, "share_of_its_oxygens_on_Si": 0.27, "share_of_its_oxygens_on_Hf": 0.27}}, "strongest_Bragg_peak_of_the_outermost": {"Hf": 1.0, "Si": 0.78}, "fewest_bonds_to_cut_to_part_the_films": 5, "Si_O_Si_bridges": 46, "oxygens_on_one_Si": 4, "O_O_bonds": 0}, "structure_from_the_learned_potentials": {"cell_angstrom": [10.5, 10.5, 30.0], "elements": "O O Si O Si O Si O O O O Si O Si O O Si O O O O O O Si O O O O Si O O O Si Si Si O O Si O O Si O Si O O Si Si O O Si O Si Si O Si Si O O O O O O O O O O O Si O O Si Si Hf O O Hf O Hf Hf O O O O O O Hf O Hf O O O O O Hf Hf O Hf Hf O O Hf Hf O O Hf Hf Hf O O Hf O Hf O O O O O O Hf Hf O O O Hf O Hf O O O O O O O O O O O O Hf O O O Hf Hf O O O P O P Y O O O P O O O O Y O O O P P O P O O O", "tags": "11100011000100101010111111001111011110100100110001010000101110011011010122222211221222221121222212211121121121211122221212121121112111112112112111111111111111111111111111", "positions_angstrom": [[7.285, 2.672, 10.294], [3.471, 5.555, 9.921], [0.524, 6.165, 10.707], [10.055, 2.446, 8.932], [4.059, 4.326, 5.982], [10.076, 6.903, 7.774], [3.267, 6.356, 11.326], [7.812, 0.038, 12.449], [9.13, 8.247, 5.896], [6.52, 6.773, 7.737], [8.006, 0.011, 5.828], [4.512, 8.842, 10.558], [5.602, 4.932, 5.916], [1.937, 6.441, 5.674], [1.082, 7.376, 9.74], [5.473, 0.71, 6.565], [5.555, 4.822, 11.868], [7.048, 4.171, 7.969], [7.499, 7.599, 12.592], [9.766, 10.467, 7.68], [9.092, 0.42, 10.157], [5.493, 7.898, 9.74], [3.769, 9.71, 9.41], [3.155, 0.7, 9.382], [4.908, 3.424, 9.178], [9.616, 6.388, 11.448], [3.003, 5.303, 5.136], [2.064, 6.485, 7.3], [9.219, 10.416, 11.647], [8.272, 9.573, 17.514], [2.198, 3.296, 9.3], [4.547, 6.017, 12.304], [3.913, 1.186, 6.409], [8.571, 7.632, 11.397], [6.498, 3.736, 9.456], [5.449, 1.429, 12.703], [3.533, 10.435, 19.24], [9.46, 9.825, 6.19], [6.294, 5.076, 10.469], [7.665, 1.368, 8.022], [1.809, 9.397, 5.932], [8.02, 7.819, 9.856], [6.841, 5.403, 6.914], [6.835, 9.361, 7.941], [9.608, 8.874, 11.68], [0.622, 3.348, 9.741], [6.793, 7.977, 8.796], [0.389, 10.054, 5.407], [3.007, 0.001, 5.699], [4.196, 2.006, 11.875], [3.948, 2.685, 5.69], [3.53, 4.207, 9.012], [1.074, 7.456, 8.135], [0.328, 6.162, 5.37], [9.141, 1.09, 8.697], [9.542, 6.713, 6.248], [2.706, 1.518, 12.416], [3.537, 4.511, 7.463], [4.184, 1.442, 10.381], [4.493, 3.585, 11.957], [0.237, 4.898, 9.741], [3.166, 1.264, 7.854], [1.465, 8.93, 7.495], [0.649, 2.829, 11.289], [3.354, 7.964, 11.251], [2.218, 7.992, 5.17], [0.025, 0.685, 12.437], [6.213, 0.02, 12.753], [8.254, 5.712, 6.134], [1.687, 0.666, 10.163], [6.946, 0.243, 7.071], [1.314, 1.389, 11.586], [9.85, 8.783, 24.426], [2.847, 2.286, 22.857], [8.096, 4.69, 24.853], [8.099, 0.875, 23.338], [9.845, 2.288, 22.854], [4.598, 0.875, 23.341], [3.65, 3.884, 17.878], [3.844, 3.436, 19.906], [2.847, 7.533, 22.841], [1.098, 9.927, 24.858], [8.111, 1.261, 21.165], [8.102, 9.932, 24.859], [9.849, 5.006, 23.038], [6.349, 8.784, 24.43], [6.347, 10.26, 23.049], [1.1, 6.121, 23.321], [4.664, 1.224, 21.206], [5.656, 7.606, 16.317], [4.595, 9.931, 24.864], [9.061, 8.992, 20.355], [9.854, 7.534, 22.838], [2.849, 3.539, 24.439], [6.348, 3.542, 24.434], [8.096, 2.246, 24.81], [2.803, 1.659, 20.449], [9.847, 3.54, 24.436], [9.85, 10.26, 23.042], [8.163, 2.478, 13.176], [0.079, 4.813, 18.102], [8.271, 2.566, 17.805], [4.6, 2.244, 24.814], [9.54, 3.648, 19.404], [5.577, 1.451, 15.78], [1.099, 0.874, 23.336], [6.3, 5.983, 20.492], [1.097, 6.266, 21.182], [1.098, 7.485, 24.797], [9.814, 7.227, 20.666], [1.099, 4.684, 24.854], [0.688, 1.027, 17.508], [7.654, 6.211, 15.456], [9.944, 6.445, 18.877], [6.348, 5.007, 23.033], [8.101, 7.491, 24.792], [6.344, 2.286, 22.854], [2.85, 5.004, 23.04], [2.552, 4.955, 20.719], [8.099, 6.124, 23.319], [3.799, 2.108, 14.811], [4.6, 4.688, 24.855], [4.419, 5.918, 21.133], [2.848, 8.782, 24.429], [9.202, 8.452, 15.507], [7.958, 10.247, 19.389], [1.094, 2.241, 24.811], [1.967, 5.002, 18.749], [10.173, 2.745, 16.922], [2.004, 2.013, 18.603], [6.35, 7.537, 22.84], [1.041, 0.853, 21.119], [9.728, 0.359, 15.851], [5.976, 9.647, 19.375], [9.558, 1.102, 18.924], [1.358, 3.365, 20.95], [4.602, 7.49, 24.792], [8.152, 6.265, 21.188], [6.282, 2.285, 20.746], [2.848, 10.258, 23.045], [6.561, 4.126, 20.14], [7.518, 1.676, 16.276], [4.599, 6.123, 23.32], [10.108, 2.24, 20.749], [5.379, 9.584, 11.728], [4.376, 5.799, 17.616], [10.06, 5.501, 16.2], [8.592, 5.192, 15.941], [6.841, 4.695, 12.941], [4.698, 9.799, 18.515], [9.916, 2.052, 14.478], [6.282, 6.885, 18.712], [6.931, 1.6, 18.986], [1.374, 2.966, 14.186], [2.394, 2.507, 15.215], [5.017, 2.716, 17.228], [8.604, 4.091, 14.762], [6.122, 10.163, 14.362], [5.01, 10.433, 17.162], [7.16, 8.127, 14.621], [1.748, 5.965, 11.784], [1.771, 1.216, 15.844], [6.2, 3.164, 14.714], [7.338, 3.546, 13.826], [9.501, 9.484, 16.552], [2.451, 3.634, 16.293], [5.183, 7.107, 17.63], [8.068, 4.515, 17.232], [0.28, 9.448, 17.433], [4.241, 8.258, 18.26]]}, "structure_after_r2SCAN": {"cell_angstrom": [10.5, 10.5, 30.0], "elements": "O O Si O Si O Si O O O O Si O Si O O Si O O O O O O Si O O O O Si O O O Si Si Si O O Si O O Si O Si O O Si Si O O Si O Si Si O Si Si O O O O O O O O O O O Si O O Si Si Hf O O Hf O Hf Hf O O O O O O Hf O Hf O O O O O Hf Hf O Hf Hf O O Hf Hf O O Hf Hf Hf O O Hf O Hf O O O O O O Hf Hf O O O Hf O Hf O O O O O O O O O O O O Hf O O O Hf Hf O O O P O P Y O O O P O O O O Y O O O P P O P O O O", "tags": "11100011000100101010111111001111011110100100110001010000101110011011010122222211221222221121222212211121121121211122221212121121112111112112112111111111111111111111111111", "positions_angstrom": [[7.275, 2.676, 10.332], [3.461, 5.518, 9.922], [0.528, 6.146, 10.692], [10.055, 2.446, 8.932], [4.059, 4.326, 5.982], [10.076, 6.903, 7.774], [3.25, 6.306, 11.324], [7.771, -0.018, 12.407], [9.13, 8.247, 5.896], [6.52, 6.773, 7.737], [8.006, 0.011, 5.828], [4.477, 8.795, 10.524], [5.602, 4.932, 5.916], [1.937, 6.441, 5.674], [1.075, 7.371, 9.745], [5.473, 0.71, 6.565], [5.519, 4.765, 11.844], [7.048, 4.171, 7.969], [7.45, 7.489, 12.538], [9.766, 10.467, 7.68], [9.094, 0.374, 10.137], [5.489, 7.878, 9.729], [3.723, 9.665, 9.392], [3.139, 0.666, 9.363], [4.912, 3.388, 9.187], [9.614, 6.348, 11.432], [3.003, 5.303, 5.136], [2.064, 6.485, 7.3], [9.184, 10.358, 11.613], [8.159, 9.324, 17.411], [2.209, 3.263, 9.31], [4.506, 5.946, 12.326], [3.913, 1.186, 6.409], [8.556, 7.57, 11.372], [6.514, 3.71, 9.467], [5.36, 1.327, 12.785], [3.444, 10.188, 19.119], [9.46, 9.825, 6.19], [6.256, 5.076, 10.467], [7.665, 1.368, 8.022], [1.809, 9.397, 5.932], [8.025, 7.812, 9.845], [6.841, 5.403, 6.914], [6.835, 9.361, 7.941], [9.573, 8.82, 11.704], [0.63, 3.337, 9.73], [6.793, 7.977, 8.796], [0.389, 10.054, 5.407], [3.007, 0.001, 5.699], [4.164, 1.942, 11.872], [3.948, 2.685, 5.69], [3.54, 4.173, 9.005], [1.074, 7.456, 8.135], [0.328, 6.162, 5.37], [9.141, 1.09, 8.697], [9.542, 6.713, 6.248], [2.666, 1.47, 12.398], [3.537, 4.511, 7.463], [4.176, 1.376, 10.385], [4.478, 3.512, 11.97], [0.263, 4.887, 9.719], [3.166, 1.264, 7.854], [1.465, 8.93, 7.495], [0.633, 2.805, 11.28], [3.344, 7.913, 11.249], [2.218, 7.992, 5.17], [-0.019, 0.646, 12.406], [6.179, -0.061, 12.723], [8.254, 5.712, 6.134], [1.664, 0.644, 10.137], [6.946, 0.243, 7.071], [1.28, 1.358, 11.554], [9.744, 8.466, 24.372], [2.74, 1.969, 22.803], [7.989, 4.373, 24.799], [7.993, 0.559, 23.284], [9.738, 1.971, 22.8], [4.491, 0.559, 23.287], [3.551, 3.6, 17.852], [3.759, 3.111, 19.887], [2.74, 7.217, 22.787], [0.992, 9.611, 24.804], [7.999, 0.957, 21.119], [7.995, 9.615, 24.805], [9.742, 4.69, 22.984], [6.243, 8.468, 24.376], [6.241, 9.944, 22.994], [0.994, 5.804, 23.267], [4.557, 0.897, 21.16], [5.467, 7.292, 16.217], [4.489, 9.614, 24.809], [8.95, 8.685, 20.269], [9.747, 7.217, 22.784], [2.742, 3.222, 24.385], [6.241, 3.226, 24.38], [7.99, 1.929, 24.756], [2.702, 1.341, 20.376], [9.74, 3.223, 24.382], [9.743, 9.944, 22.988], [7.997, 2.352, 13.212], [0.011, 4.5, 18.054], [8.15, 2.344, 17.786], [4.493, 1.927, 24.76], [9.461, 3.356, 19.393], [5.48, 1.26, 15.668], [0.992, 0.558, 23.282], [6.197, 5.696, 20.41], [0.983, 5.941, 21.148], [0.992, 7.168, 24.742], [9.706, 6.917, 20.603], [0.992, 4.367, 24.8], [0.566, 0.77, 17.421], [7.635, 6.096, 15.562], [9.849, 6.131, 18.839], [6.242, 4.69, 22.979], [7.995, 7.175, 24.738], [6.237, 1.97, 22.8], [2.744, 4.687, 22.986], [2.445, 4.638, 20.686], [7.993, 5.808, 23.265], [3.666, 1.941, 14.802], [4.493, 4.371, 24.801], [4.335, 5.595, 21.088], [2.742, 8.466, 24.375], [9.058, 8.32, 15.316], [7.859, 9.949, 19.295], [0.988, 1.924, 24.757], [1.876, 4.711, 18.748], [10.062, 2.52, 16.912], [1.874, 1.739, 18.55], [6.244, 7.22, 22.786], [0.945, 0.539, 21.072], [9.57, 0.205, 15.803], [5.874, 9.38, 19.256], [9.449, 0.817, 18.861], [1.267, 3.04, 20.917], [4.496, 7.174, 24.738], [8.044, 5.959, 21.135], [6.153, 1.994, 20.679], [2.742, 9.942, 22.991], [6.455, 3.838, 20.059], [7.388, 1.508, 16.24], [4.492, 5.806, 23.265], [10.0, 1.916, 20.688], [5.331, 9.534, 11.706], [4.236, 5.519, 17.595], [10.035, 5.282, 16.187], [8.554, 5.03, 15.962], [6.758, 4.623, 12.985], [4.602, 9.538, 18.387], [9.794, 1.896, 14.404], [6.152, 6.611, 18.634], [6.836, 1.321, 18.949], [1.25, 2.841, 14.164], [2.256, 2.33, 15.178], [4.894, 2.422, 17.21], [8.5, 3.96, 14.774], [6.098, 10.012, 14.327], [4.916, 10.166, 17.038], [6.985, 7.892, 14.537], [1.731, 5.928, 11.788], [1.611, 1.022, 15.743], [6.072, 3.092, 14.76], [7.207, 3.448, 13.85], [9.362, 9.286, 16.41], [2.3, 3.408, 16.308], [5.039, 6.827, 17.555], [8.058, 4.319, 17.254], [0.157, 9.203, 17.267], [4.118, 8.0, 18.174]]}, "notes_on_the_results": {"note": "This is one small cell. Its step scatters from cell to cell by 0.6 to 1.2 V, depending on the layer, so only the mean of many is a prediction. A state's shares are as the DFT code divides it among the atoms, and another division would give other shares. In 26 of the 114 cells in the mean, cutting 3 bonds or fewer would part the two films. The other 88 have a mean shift of −0.44 ± 0.13 V."}, "run_times": ["melt and quench of 2 cells with the learned potential PET-MAD, 64 runs (170 atoms): 2,610 to 5,539 s each on 4 vCPUs (AMD EPYC, Intel Xeon).", "r²SCAN relaxation, 128 runs (170 atoms): 126 to 662 s each on 16 vCPUs (AMD EPYC, Intel Xeon).", "HSE06 single point, 3 runs (170 atoms): 481 to 887 s each on 16 vCPUs (AMD EPYC, Intel Xeon)."]}